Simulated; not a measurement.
{"formula": "CrSn4Se8", "space_group": "R-3m", "property": "Mössbauer parameters", "of": {"nucleus": "119Sn"}, "method": {"name": "r²SCAN+rVV10", "program": "dft", "known_error": "In our tests its isomer shifts missed 27 measured ones by 0.12 mm/s on average, and its splittings were typically a quarter off, and too large for tin(II)."}, "notes": ["The parameters are for atoms at rest. Velocities are for the γ ray of 23.87 keV. The splitting has the sign of eQVzz, for the excited level's tabulated quadrupole moment Q of −132 mb (Stone, IAEA, INDC(NDS)-0833, 2021). A site's number counts its element's sites in the structure's order.", "The hyperfine field rests on the calculated magnetic order, leaves out its orbital and dipolar parts, and isn't given as a value. At Sb in Pd₂MnSb it was 15% too large (Phys. Rev. C 13, OSTI 7362589).", "The isomer shift is against CaSnO₃ or SnO₂, from the density at the nucleus by a straight line that is fitted to the measured shifts of 27 sites. How well it ranks similar crystals hasn't been tested.", "Spin–orbit coupling is left out, which can move the gradients at and beside Sn. In our tests it moved some heavy elements' by next to nothing, and Bi's in Bi₂Se₃ by over half.", "The gradients are those of the magnetic state, whose order, uneven filling of the orbitals or slight distortion can give a site a gradient or an asymmetry that the structure's symmetry forbids.", "A range runs over a site's atoms, which the magnetic state makes differ.", "The remaining notes are on the crystal's structure and ground state.", "Without a U, r²SCAN+rVV10 can turn an insulating sulfide or selenide with moments into a metal, as r²SCAN did GaV₄S₈ in our tests, though most such metals had no gap in HSE06 either.", "r²SCAN+rVV10 can give a metal moments that are too large, or that the real one lacks, and can choose the wrong order."], "structure": {"cell": {"a": 7.797, "c": 18.627}, "sites": [["Cr", "3a", 0, 0, 0], ["Sn", "3b", 0, 0, 0.5], ["Sn", "9d", 0.5, 0, 0.5], ["Se", "6c", 0, 0, 0.2514], ["Se", "18h", 0.1583, 0.8417, 0.0777]], "relaxed_in": "r²SCAN+rVV10", "starting_structure": "a calculated one from the Alexandria database"}, "values": {"sites": {"Sn1": {"isomer_shift_mm_per_s": 3.55, "quadrupole_splitting_mm_per_s": -0.18, "Vzz_1e21_V_per_m2": 2.15, "asymmetry": 0.25, "Vzz_axis": "at 75° to its shortest bond (to Se)", "contact_hyperfine_field_T": null}, "Sn2": {"isomer_shift_mm_per_s": {"from": 1.76, "to": 1.81}, "quadrupole_splitting_mm_per_s": {"from": 0.14, "to": 0.2}, "Vzz_1e21_V_per_m2": {"from": -2.43, "to": -1.68}, "asymmetry": {"from": 0.15, "to": 0.27}, "Vzz_axis": "towards a neighbouring Se", "contact_hyperfine_field_T": null}}, "mean_isomer_shift_mm_per_s": 2.22}, "ground_state": {"method": "r²SCAN+rVV10", "program": "dft", "energy_above_hull_meV_per_atom": 45, "magnetic_order": "antiferromagnetic"}, "notes_on_the_results": {"notes": ["At Sn1, a coarser mesh of k-points changes the quadrupole splitting by 0.01 mm/s.", "At Sn1 the calculation gives a contact hyperfine field of size 27.3 T.", "At Sn2 the calculation gives a contact hyperfine field of size 0.0 to 18.7 T.", "By Löwdin's projections, Sn1's valence shell holds 1.80 s and 1.72 p electrons, of which the p orbital along the axis of Vzz holds 0.56 electrons, and the two across it 0.58 each on average; Sn2's valence shell holds 1.37 s and 2.04 p electrons, of which the p orbital along the axis of Vzz holds 0.69 electrons, and the two across it 0.67 each on average. These counts move charge from anions to cations, so they compare only between sites with like neighbours, and to about 0.03 electron. In our tests an imbalance of under 0.2 electron followed the gradient poorly. In a few test crystals an s electron was worth about +3.6 mm/s of shift, and a p electron −0.4."]}, "run_times": {"this_property": ["r²SCAN+rVV10 single point with electric field gradients, 2 runs (26 atoms, spin-polarised): 1.8 min (90 k-points) and 2.0 min (160 k-points) on 16 vCPUs (Intel Xeon).", "r²SCAN+rVV10 single point (26 atoms, 150 k-points, spin-polarised): 96 s on 16 vCPUs (AMD EPYC).", "Together these used 86 vCPU-minutes."]}}